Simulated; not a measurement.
{"formula": "Sm3(BO3)S3", "space_group": "P-1", "property": "Bader charges", "method": {"name": "r²SCAN, with Bader's analysis of the density", "program": "our DFT code", "known_error": "In our tests on ten compounds of lanthanides with 4f in the core, our DFT code's charge on the lanthanide was 0.03 to 0.08 e higher than VASP's, and no other element's differed by more."}, "notes": ["Sites are numbered by element in the order of the structure's list, and are given only where an element's atoms differ by 0.05 e or more.", "A Bader charge is not an oxidation state: in a salt it's usually smaller, and in an alloy it also counts how the atoms share the space.", "Our own script averages the atoms' charges, and gives any maximum of the density on a bond between two like atoms of a non-metal or metalloid to those atoms.", "The remaining notes are on the crystal's structure and ground state.", "Sm is calculated as trivalent, with its 4f electrons held in the core, so their moment and levels are left out. Its PAW file is pslibrary's, regenerated with an added f projector that was set by agreement with VASP.", "Sm's empty 4f level may really lie below the conduction band, and narrow the gap.", "The gap in r²SCAN is typically 20 to 30% too narrow, by our tests."], "values": {"mean_charges_e": {"Sm": 2.08, "B": 2.4, "O": -1.56, "S": -1.31}, "charges_of_unlike_sites_e": {"Sm1": 2.15, "Sm2": 2.08, "Sm3": 1.99, "S1": -1.28, "S2": -1.35, "S3": -1.31}, "mean_basin_volumes_Å3": {"Sm": 16.5, "B": 1.5, "O": 13.9, "S": 27.1}}, "structure": {"cell": {"a": 4.03, "b": 7.663, "c": 11.272, "alpha": 91.27, "beta": 91.21, "gamma": 90.53}, "sites": [["Sm", "2i", 0.2258, 0.2408, 0.0051], ["Sm", "2i", 0.2302, 0.6302, 0.677], ["Sm", "2i", 0.2636, 0.1397, 0.6481], ["B", "2i", 0.3912, 0.5587, 0.1483], ["O", "2i", 0.2657, 0.6261, 0.0451], ["O", "2i", 0.2787, 0.4017, 0.1892], ["O", "2i", 0.324, 0.365, 0.8027], ["S", "2i", 0.2372, 0.6261, 0.4172], ["S", "2i", 0.2524, 0.9402, 0.8606], ["S", "2i", 0.2535, 0.1159, 0.3949]], "relaxed_in": "r²SCAN", "starting_structure": "a calculated one from the Materials Project"}, "ground_state": {"method": "r²SCAN", "program": "our DFT code", "energy_above_hull_meV_per_atom": 0, "magnetic_order_without_4f_moments": "none"}, "run_times": {"this_property": ["Our DFT code, r²SCAN single point with Bader charges (20 atoms, 120 k-points): 20 s on 16 vCPUs (AMD EPYC)."]}}